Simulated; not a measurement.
{"material": "amorphous Ta₆₃Si₃₇ oxide", "family": "optical oxide films and glasses", "design": {"base": "Ta", "second": "Si", "second_percent": 37, "third": null, "third_percent": 0, "fourth": null, "fourth_percent": 0}, "nominal_atomic_percent": {"O": 69.83, "Si": 11.16, "Ta": 19.0}, "method": "One cell of this glass, which learned potentials quenched from the melt and DFT then relaxed. One cell's values scatter about the glass's. Springs kept the hot anions from pairing. So fast a quench leaves more disorder than a real glass has, and the composition may really crystallise or unmix. VASP then calculated the cells in r²SCAN+rVV10 at one k-point, without spin. A cell counts as relaxed if no force is over 0.15 eV/Å. A learned potential proposes how the ions follow a strain or a field, and directions in which it slides are pinned. That can leave one cell's modulus a fifth too high. The moduli are Voigt's averages, an upper bound. Neighbours are counted within 1.32 times the cation's usual distance to its three nearest anions, and their means are over the cations. The mean bond length averages each kind of bond's median. The formation energy is from the elements' crystals and molecules, whose runs had their own cutoff and k-meshes, with no correction. The electrons' responses are plain r²SCAN's. The spectrum is of independent electrons on a finer mesh, with the empty bands raised by HSE06's shift. Tauc's line is fitted where α is 30,000 to 200,000 per cm, and no gap is given where it ends well below the cells' lowest transitions. The index is at 633 nm, from ε∞ in a finite field, with that spectrum's dispersion.", "check_against_measurements": {"summary": "Against measurements on dense films and bulk glasses of oxides and oxynitrides, this method's mean error, and its root-mean-square error in a change, were: density 1% low and 5% (45 cases); Young's modulus 18% low and 21% (29 cases); index 1% high and 3% (34 cases); dielectric constant κ 3% low and 37% (76 cases); Tauc gap 13% low and 23% (31 cases, and 1 with no value). Over amorphous materials of all sorts, they were 1% high and 2% for 50 bond lengths, and 1% high and 13% for 53 coordination numbers. No formation energy or thermal conductivity was compared.", "properties": {"density": {"bar": "met", "least_change_taken_as_resolved": "12%"}, "Young's modulus": {"bar": "missed, with an error in a change of 21% (23% among films), against a bar of 11% and 64% for predicting no change", "least_change_taken_as_resolved": "26%"}, "refractive index": {"bar": "missed, with an error in a change of 4.1% among films, against a bar of 3.5% and 19% for predicting no change", "least_change_taken_as_resolved": "7%"}, "dielectric constant κ": {"bar": "missed, with an error in a change of 37% (45% among films), against a bar of 15% and 90% for predicting no change", "least_change_taken_as_resolved": "57%"}, "Tauc gap": {"bar": "missed, with an error in a change of 23%, against a bar of 9% and 39% for predicting no change", "least_change_taken_as_resolved": "26%"}, "mean bond length": {"bar": "missed, with an error in a change of 2.7% among films, against a bar of 2% and 22% for predicting no change", "least_change_taken_as_resolved": "4%"}, "mean coordination number": {"bar": "missed, with an error in a change of 13% (15% among films), against a bar of 10% and 69% for predicting no change", "least_change_taken_as_resolved": "17%"}}}, "atoms_in_the_cell": {"O": 67, "Si": 11, "Ta": 18}, "density_g_per_cm3": 5.909, "youngs_modulus_gpa": 85.175, "mean_coordination": 4.862, "mean_bond_length_angstrom": 1.842, "formation_energy_ev_per_atom": -2.982, "static_dielectric_constant": 13.049, "refractive_index": 1.919, "tauc_gap_ev": 4.75, "bulk_modulus_gpa": 65.112, "shear_modulus_gpa": 33.22, "electronic_dielectric_constant": 3.556, "hse06_gap_between_levels_at_gamma_ev": 4.681, "failures": [], "structure_from_the_learned_potential": {"cubic_cell_side_angstrom": 10.964, "positions_angstrom": {"O": [[9.191, 1.156, 7.426], [7.561, 6.818, 10.723], [4.279, 7.102, 9.357], [8.527, 1.272, 10.086], [4.579, 6.971, 3.357], [3.114, 2.079, 8.79], [1.117, 5.389, 8.835], [2.537, 8.933, 3.576], [8.412, 7.61, 3.587], [0.66, 2.521, 4.034], [8.841, 8.96, 9.553], [6.483, 8.204, 1.925], [5.351, 0.887, 4.205], [7.064, 1.837, 1.527], [2.561, 1.628, 0.601], [7.265, 10.214, 3.669], [3.462, 2.296, 3.208], [0.56, 2.759, 8.627], [4.912, 9.248, 4.59], [7.67, 10.315, 0.861], [9.477, 8.386, 1.198], [4.9, 9.271, 7.848], [10.29, 9.843, 7.564], [5.017, 0.26, 1.658], [6.371, 3.293, 3.724], [5.395, 1.449, 10.138], [8.997, 6.646, 5.927], [1.997, 4.676, 5.063], [7.177, 10.539, 8.608], [1.391, 0.397, 7.744], [5.384, 5.972, 0.947], [0.227, 8.07, 9.745], [3.305, 5.303, 7.609], [5.537, 6.333, 6.02], [10.466, 6.056, 0.777], [1.474, 9.424, 5.917], [9.757, 1.88, 1.907], [6.854, 5.619, 8.453], [10.757, 10.86, 10.049], [2.504, 4.085, 10.603], [4.738, 3.087, 1.196], [6.527, 10.489, 6.147], [1.496, 9.07, 1.045], [1.946, 2.516, 6.401], [9.882, 10.199, 3.229], [7.207, 8.194, 7.266], [2.218, 6.772, 10.894], [2.787, 9.38, 9.381], [10.511, 3.618, 6.047], [9.59, 6.009, 9.214], [1.161, 3.796, 1.933], [10.199, 5.609, 3.675], [10.018, 3.599, 10.822], [10.853, 7.975, 4.357], [1.781, 6.741, 2.41], [8.967, 3.746, 8.137], [4.781, 3.905, 5.615], [3.186, 7.238, 5.442], [8.943, 1.94, 4.667], [7.385, 3.97, 10.912], [3.918, 8.15, 1.296], [5.228, 9.414, 10.372], [1.16, 0.358, 2.918], [0.017, 0.182, 5.288], [6.893, 2.309, 6.294], [7.501, 4.559, 5.787], [4.721, 4.423, 9.719]], "Si": [[5.996, 10.454, 4.635], [9.566, 6.936, 4.463], [1.774, 1.978, 7.919], [4.284, 8.712, 9.234], [1.013, 3.402, 5.408], [2.388, 7.702, 1.228], [5.178, 7.278, 1.865], [6.316, 3.497, 5.341], [3.822, 8.131, 4.262], [0.526, 10.486, 6.714], [6.443, 9.612, 7.478]], "Ta": [[1.936, 2.04, 2.313], [6.024, 10.921, 0.167], [1.1, 9.536, 10.217], [0.831, 9.567, 4.114], [6.364, 5.387, 10.32], [8.118, 9.09, 2.361], [8.555, 2.471, 0.474], [3.904, 2.699, 10.465], [9.12, 10.717, 8.87], [5.449, 2.034, 2.641], [7.211, 6.347, 6.766], [3.662, 5.435, 5.87], [10.473, 4.313, 9.147], [2.849, 5.581, 9.543], [0.408, 5.478, 2.208], [8.774, 2.718, 6.546], [9.351, 7.414, 10.489], [10.16, 1.126, 3.598]]}}, "structure_relaxed_by_dft": {"cubic_cell_side_angstrom": 10.923, "positions_angstrom": {"O": [[9.15, 1.176, 7.427], [7.517, 6.835, 10.681], [4.425, 7.013, 9.429], [8.36, 1.258, 10.073], [4.513, 6.929, 3.375], [3.112, 2.044, 8.718], [1.123, 5.401, 8.745], [2.54, 8.931, 3.559], [8.343, 7.589, 3.702], [0.62, 2.508, 3.997], [8.803, 8.945, 9.558], [6.467, 8.149, 1.979], [5.258, 0.885, 4.216], [7.013, 1.83, 1.481], [2.532, 1.56, 0.552], [7.236, 10.232, 3.661], [3.409, 2.242, 3.182], [0.552, 2.741, 8.578], [4.919, 9.201, 4.596], [7.732, 10.257, 0.911], [9.457, 8.258, 1.27], [4.923, 9.149, 7.84], [10.205, 9.789, 7.535], [5.069, 0.236, 1.6], [6.356, 3.246, 3.659], [5.399, 1.476, 10.062], [9.062, 6.551, 5.969], [1.97, 4.658, 5.043], [7.122, 10.494, 8.62], [1.365, 0.341, 7.773], [5.351, 5.936, 0.989], [0.251, 8.118, 9.732], [3.34, 5.293, 7.579], [5.53, 6.327, 5.977], [10.462, 5.994, 0.717], [1.452, 9.37, 5.909], [9.678, 1.906, 1.897], [6.828, 5.622, 8.398], [10.675, 10.883, 10.028], [2.455, 4.05, 10.535], [4.663, 3.066, 1.194], [6.498, 10.482, 6.149], [1.485, 9.087, 1.017], [1.9, 2.431, 6.338], [9.832, 10.137, 3.223], [7.257, 8.185, 7.199], [2.231, 6.76, 10.84], [2.853, 9.264, 9.395], [10.464, 3.627, 6.036], [9.566, 6.025, 9.153], [1.185, 3.786, 1.904], [10.126, 5.566, 3.628], [9.997, 3.576, 10.754], [10.834, 7.914, 4.333], [1.766, 6.752, 2.39], [8.907, 3.765, 8.114], [4.744, 3.903, 5.532], [3.151, 7.255, 5.469], [8.886, 1.939, 4.661], [7.328, 4.019, 10.854], [3.912, 8.148, 1.302], [5.31, 9.391, 10.369], [1.109, 0.34, 2.896], [10.92, 0.182, 5.278], [6.837, 2.309, 6.262], [7.472, 4.54, 5.716], [4.686, 4.376, 9.673]], "Si": [[5.968, 10.437, 4.637], [9.552, 6.878, 4.479], [1.758, 1.939, 7.875], [4.362, 8.637, 9.268], [0.994, 3.379, 5.373], [2.375, 7.715, 1.204], [5.147, 7.253, 1.895], [6.277, 3.479, 5.269], [3.796, 8.122, 4.274], [0.495, 10.425, 6.697], [6.44, 9.565, 7.453]], "Ta": [[1.893, 2.011, 2.258], [6.148, 0.006, 0.109], [1.137, 9.596, 10.147], [0.818, 9.53, 4.097], [6.277, 5.447, 10.267], [8.106, 9.04, 2.41], [8.482, 2.529, 0.453], [3.89, 2.663, 10.399], [9.079, 10.697, 8.854], [5.381, 1.97, 2.609], [7.22, 6.328, 6.717], [3.653, 5.444, 5.826], [10.448, 4.316, 9.083], [2.847, 5.547, 9.505], [0.419, 5.462, 2.187], [8.715, 2.735, 6.518], [9.329, 7.393, 10.462], [10.09, 1.128, 3.573]]}}, "run_times": ["melt and quench on the learned potential PET-MAD-S 1.6 (with VASP's single points, to correct its pressure), 6 runs (96 to 103 atoms): 4,120 to 8,003 s each on 4 vCPUs (AMD EPYC, Intel Xeon).", "r²SCAN+rVV10 relaxation in VASP, 6 runs (96 to 103 atoms): 398 to 2,305 s each on 16 vCPUs (AMD EPYC).", "r²SCAN response to a field in VASP, 4 runs (96 to 103 atoms): 2,314 to 5,165 s each on 16 vCPUs (AMD EPYC).", "r²SCAN+rVV10 force constants in VASP, 4 runs (96 to 103 atoms): 467 to 1,002 s each on 16 vCPUs (AMD EPYC, Intel Xeon).", "r²SCAN+rVV10 elastic constants in VASP, 6 runs (96 to 103 atoms): 687 to 1,431 s each on 16 vCPUs (AMD EPYC, Intel Xeon).", "HSE06 levels in VASP, 4 runs (96 to 103 atoms): 182 to 307 s each on 16 vCPUs (AMD EPYC, Intel Xeon).", "r²SCAN optical spectrum in VASP, 4 runs (96 to 103 atoms): 480 to 1,192 s each on 16 vCPUs (AMD EPYC).", "r²SCAN response to a field in VASP (again, by damped steps, as the Born charges had missed their sum rule) (96 atoms): 3,139 s on 16 vCPUs (AMD EPYC)."]}